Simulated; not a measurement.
{"formula": "CuP2O6", "space_group": "C2/c", "property": "electronic permittivity and Born charges", "method": {"name": "HSE06 perturbation theory, with the ions held, on the structure from r²SCAN, in its magnetic order and averaged over that order's domains", "program": "dft", "known_error": "In our tests of HSE06 on 15 magnetic insulators, beside four in which it gave no value or didn't finish, the electronic permittivity was typically 6% from the measured one, and no crystal's mean error was much over 10%, except in two compounds of Eu, whose values were 20 and 51% too high."}, "notes": ["The indices and the reflectance, at normal incidence, hold well below the gap and above the vibrations, and the polarisability is by Clausius and Mossotti's relation. A single permittivity is a mean over directions, and the single index and the reflectance follow from the mean electronic permittivity. The principal indices are listed lowest first, and the birefringence is their spread.", "Tensors have x along a and y in the plane of a and b, and a Born tensor is that of the atom at its site's listed position, with a row for each direction of the field. An element's sites are numbered in the structure's order.", "The structure's stability wasn't tested in HSE06.", "The remaining notes are on the crystal's structure and ground state.", "r²SCAN can choose the wrong magnetic order, or give one to a crystal that really has none."], "caution": "The crystal's structure or ground state is in some doubt; see the notes after the results.", "structure": {"cell": {"a": 12.777, "b": 8.054, "c": 9.526, "beta": 118.61}, "sites": [["Cu", "4c", 0.25, 0.25, 0], ["Cu", "4e", 0, 0.5544, 0.25], ["P", "8f", 0.0113, 0.2432, 0.4769], ["P", "8f", 0.1865, 0.0052, 0.1959], ["O", "8f", 0.0364, 0.2674, 0.9078], ["O", "8f", 0.0451, 0.3882, 0.4127], ["O", "8f", 0.0823, 0.1329, 0.1685], ["O", "8f", 0.125, 0.1245, 0.5528], ["O", "8f", 0.2196, 0.4078, 0.8284], ["O", "8f", 0.2263, 0.0705, 0.8542]], "relaxed_in": "r²SCAN", "starting_structure": "a measured one from the Crystallography Open Database"}, "values": {"electronic_permittivity": 2.7, "refractive_index": 1.64, "principal_refractive_indices": [1.597, 1.661, 1.667], "birefringence": 0.069, "reflectance_below_the_gap": 0.059, "electronic_polarisability_Å3_per_formula_unit": 9.27, "electronic_permittivity_tensor": [[2.57, 0, -0.06], [0, 2.78, 0], [-0.06, 0, 2.74]], "born_charges_e": [{"site": "Cu1", "mean": 2.28, "tensor": [[1.97, 0.19, -0.38], [-0.01, 2.35, 0.02], [-0.3, 0.35, 2.53]]}, {"site": "Cu2", "mean": 2.32, "tensor": [[1.83, 0, -0.36], [0, 2.57, 0], [-0.14, 0, 2.55]]}, {"site": "P1", "mean": 3.72, "tensor": [[3.57, 0.23, 0.18], [-0.34, 4.05, 0.36], [-0.14, -0.46, 3.55]]}, {"site": "P2", "mean": 3.75, "tensor": [[3.63, 0.52, 0.41], [0.17, 3.89, -0.11], [0.15, -0.42, 3.74]]}, {"site": "O1", "mean": -1.59, "tensor": [[-1.76, -0.11, 0.4], [-0.41, -1.37, 0.59], [0.5, 0.32, -1.66]]}, {"site": "O2", "mean": -1.52, "tensor": [[-1.15, -0.46, 0.3], [-0.46, -1.99, 0.55], [0.37, 0.7, -1.42]]}, {"site": "O3", "mean": -1.75, "tensor": [[-1.72, 0.79, -0.56], [0.83, -1.97, 0.77], [-0.5, 0.69, -1.56]]}, {"site": "O4", "mean": -1.76, "tensor": [[-1.44, 0.75, -0.62], [0.72, -2.1, 0.94], [-0.52, 0.88, -1.76]]}, {"site": "O5", "mean": -1.61, "tensor": [[-2.03, -0.65, 0.16], [-0.58, -1.5, 0.38], [0.15, 0.36, -1.3]]}, {"site": "O6", "mean": -1.54, "tensor": [[-1.01, 0.16, 0.11], [0.21, -1.48, -0.79], [0.22, -0.81, -2.14]]}]}, "ground_state": {"method": "r²SCAN", "program": "dft", "energy_above_hull_meV_per_atom": 0, "magnetic_order": "antiferromagnetic", "kind_of_order_is_decided_in_this_method": false}, "notes_on_the_results": {"notes": ["The remaining notes are on the crystal's structure and ground state.", "The magnetic order is undecided, since the lowest states are too close to rank with confidence.", "The gap depends on the order: in r²SCAN and on the same k-points, another state, with a net moment of 0.5 μB per formula unit, has a gap that is 0.06 eV narrower.", "Without a U, the gap in r²SCAN of a compound with moments on an open d shell can be several times too narrow."]}, "run_times": {"this_property": ["HSE06 single point (36 atoms, 15 k-points, spin-polarised): 2.5 min on 16 vCPUs (AMD EPYC).", "HSE06 DFPT permittivity and Born charges with their ground state (36 atoms, 15 k-points, spin-polarised): 41 min on 32 vCPUs (AMD EPYC).", "Together these used 23 vCPU-hours."]}}